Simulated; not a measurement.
{"formula": "Fe2ScTiO6", "space_group": "R3", "property": "a calculation that gave no result", "of": {"calculation": "the dielectric response"}, "method": {"name": "the dielectric response, for the crystal as relaxed in r²SCAN+U (U = 2.5 eV on Fe and 1.4 eV on Ti)", "program": "dft"}, "notes": ["Perturbation theory here doesn't take r²SCAN+U with spin. So this calculation moves atoms for the vibrations and the Born charges, and takes the electronic permittivity from HSE06, or failing that from PBEsol. It also repeats the whole in PBEsol, for comparison.", "The remaining notes are on the crystal's structure and ground state.", "In our tests on oxides, the gap in r²SCAN with a U missed measured ones by 0.5 eV on average, and was about as often too wide as too narrow.", "r²SCAN+U can choose the wrong magnetic order, or give one to a crystal that really has none."], "structure": {"cell": {"a": 5.182, "c": 13.82}, "sites": [["Fe", "3a", 0, 0, 0], ["Fe", "3a", 0, 0, 0.4952], ["Sc", "3a", 0, 0, 0.706], ["Ti", "3a", 0, 0, 0.2069], ["O", "9b", 0.0146, 0.3362, 0.2697], ["O", "9b", 0.0487, 0.6751, 0.7713]], "relaxed_in": "r²SCAN+U (U = 2.5 eV on Fe and 1.4 eV on Ti)", "starting_structure": "a calculated one from the Alexandria database"}, "ground_state": {"method": "r²SCAN+U", "program": "dft", "energy_above_hull_meV_per_atom": 41, "magnetic_order": "ferrimagnetic"}, "notes_on_the_results": {"notes": ["With an atom moved, the magnetic atoms' orbitals changed their filling, so the response couldn't be followed."]}, "run_times": {"this_calculation": ["r²SCAN+U single point with Berry-phase polarisation (10 atoms, 6×6×6 k-mesh, spin-polarised): 32 s on 4 vCPUs (Intel Xeon).", "r²SCAN+U single point with Berry-phase polarisation, 3 runs (10 atoms, 6×6×6 k-mesh, spin-polarised): 33 to 63 s each on 16 vCPUs (Intel Xeon), summing to 2.5 min.", "Together these used 43 vCPU-minutes."]}}